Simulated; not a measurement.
{"series": "Ions by the loss of I from CHIₙ, in the gas", "what_changes": "the number of I ligands, n", "about": "These values are gathered from the members' own records, and the series may have further members that aren't given here. A pair of members is compared in the methods that have both. The methods disagree on it if two put it in opposite orders, each by more than any stated margin, and it's otherwise too close to tell if one is within that margin. Signs are counted likewise. A percentage is null where the mean size is within the margin. Agreement between methods doesn't show that they're right.", "quantities": [{"quantity": "the threshold at 0 K of dissociative attachment, with the electron on what is lost, in eV", "methods_and_checks": ["A threshold is the least energy that an electron has to bring for the parts at rest, with no barrier or resonance calculated, and a negative one means that the step gives out energy. Single points in PySCF, in a triple-zeta basis with diffuse functions (quadruple zeta for CCSD(T)), on ωB97X-D3(BJ) structures, with a shared spin–orbit shift and, unless the value is vertical, zero-point energy. A member may never have been made. Each ion has the lowest form that any start reached. Other isomers weren't searched for, and may lie lower. Thresholds of attachment aren't checked against measurements."], "members": [{"member": "e⁻ + CHI → CH + I⁻", "note": "The methods disagree on the spin of CHI: the triplet is lower in PBE0-D3(BJ) and r²SCAN-D4, by up to 0.25 eV. The relaxed CHI is taken as the singlet in every method. In the reference determinant of CCSD(T), CHI is a mixture of spins (⟨S²⟩ is 0.48, against 0.00 for a pure singlet), which makes CCSD(T) less sure.", "ωB97M-V": -0.31, "PBE0-D3(BJ)": -0.16, "r²SCAN-D4": -0.16, "B2GP-PLYP-D3(BJ)": -0.3, "CCSD(T)": -0.31}, {"member": "e⁻ + CHI2 → CHI + I⁻", "note": "The methods disagree on the spin of CHI: the triplet is lower in PBE0-D3(BJ) and r²SCAN-D4, by up to 0.25 eV. The relaxed CHI is taken as the singlet in every method. In the reference determinant of CCSD(T), CHI is a mixture of spins (⟨S²⟩ is 0.48, against 0.00 for a pure singlet), which makes CCSD(T) less sure.", "ωB97M-V": -0.52, "PBE0-D3(BJ)": -0.22, "r²SCAN-D4": -0.26, "B2GP-PLYP-D3(BJ)": -0.36, "CCSD(T)": -0.51}, {"member": "e⁻ + CHI3 → CHI2 + I⁻", "ωB97M-V": -1.08, "PBE0-D3(BJ)": -1.12, "r²SCAN-D4": -1.31, "B2GP-PLYP-D3(BJ)": -0.98, "CCSD(T)": -1.08}], "agreement": {"margin": 0.05, "all methods": {"on_each_member's_sign": {"agree": 3, "disagree": 0}, "on_each_pair's_order": {"agree": 3, "disagree": 0}}, "PBE0-D3(BJ) against ωB97M-V": {"on_each_member's_sign": {"agree": 3, "disagree": 0}, "on_each_pair's_order": {"agree": 3, "disagree": 0}, "mean_difference": 0.137, "mean_absolute_difference_as_percent_of_the_mean_size": 25.7, "mean_absolute_difference_in_changes_between_members_as_percent_of_their_mean_size": 44.2}, "r²SCAN-D4 against ωB97M-V": {"on_each_member's_sign": {"agree": 3, "disagree": 0}, "on_each_pair's_order": {"agree": 3, "disagree": 0}, "mean_difference": 0.06, "mean_absolute_difference_as_percent_of_the_mean_size": 33.5, "mean_absolute_difference_in_changes_between_members_as_percent_of_their_mean_size": 63.6}, "B2GP-PLYP-D3(BJ) against ωB97M-V": {"on_each_member's_sign": {"agree": 3, "disagree": 0}, "on_each_pair's_order": {"agree": 3, "disagree": 0}, "mean_difference": 0.09, "mean_absolute_difference_as_percent_of_the_mean_size": 14.1, "mean_absolute_difference_in_changes_between_members_as_percent_of_their_mean_size": 19.5}, "CCSD(T) against ωB97M-V": {"on_each_member's_sign": {"agree": 3, "disagree": 0}, "on_each_pair's_order": {"agree": 3, "disagree": 0}, "mean_difference": 0.00333, "mean_absolute_difference_as_percent_of_the_mean_size": 0.5, "mean_absolute_difference_in_changes_between_members_as_percent_of_their_mean_size": 1.3}}}, {"quantity": "the threshold at 0 K of dissociative ionisation, in eV", "methods_and_checks": ["A threshold is the least energy that an electron has to bring for the parts at rest, with no barrier or resonance calculated, and a negative one means that the step gives out energy. Single points in PySCF, in a triple-zeta basis with diffuse functions (quadruple zeta for CCSD(T)), on ωB97X-D3(BJ) structures, with a shared spin–orbit shift and, unless the value is vertical, zero-point energy. A member may never have been made. Each ion has the lowest form that any start reached. Other isomers weren't searched for, and may lie lower. The check that follows covers only the members that are marked as within it. On 16 measured thresholds of dissociative ionisation (of halomethanes, three hydrides and three carbonyls), ωB97M-V is off by a mean of 0.25 eV (2.1%), which passes the limit of 3% that was set beforehand, as do its trends."], "members": [{"member": "e⁻ + CHI → CH⁺ + I + 2 e⁻", "note": "It's within the check. The methods disagree on the spin of CHI: the triplet is lower in PBE0-D3(BJ) and r²SCAN-D4, by up to 0.25 eV. The relaxed CHI is taken as the singlet in every method. In the reference determinant of CCSD(T), CHI is a mixture of spins (⟨S²⟩ is 0.48, against 0.00 for a pure singlet), which makes CCSD(T) less sure.", "ωB97M-V": 13.28, "PBE0-D3(BJ)": 13.79, "r²SCAN-D4": 13.79, "B2GP-PLYP-D3(BJ)": 13.39, "CCSD(T)": 13.22}, {"member": "e⁻ + CHI2 → CHI⁺ + I + 2 e⁻", "ωB97M-V": 11.04, "PBE0-D3(BJ)": 11.22, "r²SCAN-D4": 11.14, "B2GP-PLYP-D3(BJ)": 11.01, "CCSD(T)": 10.94}, {"member": "e⁻ + CHI3 → CHI2⁺ + I + 2 e⁻", "note": "It's within the check.", "ωB97M-V": 9.66, "PBE0-D3(BJ)": 9.66, "r²SCAN-D4": 9.49, "B2GP-PLYP-D3(BJ)": 9.61, "CCSD(T)": 9.6}], "agreement": {"margin": 0.05, "all methods": {"on_each_member's_sign": {"agree": 3, "disagree": 0}, "on_each_pair's_order": {"agree": 3, "disagree": 0}}, "PBE0-D3(BJ) against ωB97M-V": {"on_each_member's_sign": {"agree": 3, "disagree": 0}, "on_each_pair's_order": {"agree": 3, "disagree": 0}, "mean_difference": 0.23, "mean_absolute_difference_as_percent_of_the_mean_size": 2.0, "mean_absolute_difference_in_changes_between_members_as_percent_of_their_mean_size": 14.1}, "r²SCAN-D4 against ωB97M-V": {"on_each_member's_sign": {"agree": 3, "disagree": 0}, "on_each_pair's_order": {"agree": 3, "disagree": 0}, "mean_difference": 0.147, "mean_absolute_difference_as_percent_of_the_mean_size": 2.3, "mean_absolute_difference_in_changes_between_members_as_percent_of_their_mean_size": 18.8}, "B2GP-PLYP-D3(BJ) against ωB97M-V": {"on_each_member's_sign": {"agree": 3, "disagree": 0}, "on_each_pair's_order": {"agree": 3, "disagree": 0}, "mean_difference": 0.01, "mean_absolute_difference_as_percent_of_the_mean_size": 0.6, "mean_absolute_difference_in_changes_between_members_as_percent_of_their_mean_size": 4.4}, "CCSD(T) against ωB97M-V": {"on_each_member's_sign": {"agree": 3, "disagree": 0}, "on_each_pair's_order": {"agree": 3, "disagree": 0}, "mean_difference": -0.0733, "mean_absolute_difference_as_percent_of_the_mean_size": 0.6, "mean_absolute_difference_in_changes_between_members_as_percent_of_their_mean_size": 1.1}}}, {"quantity": "the threshold at 0 K of dissociative attachment, with the electron on what remains, in eV", "methods_and_checks": ["A threshold is the least energy that an electron has to bring for the parts at rest, with no barrier or resonance calculated, and a negative one means that the step gives out energy. Single points in PySCF, in a triple-zeta basis with diffuse functions (quadruple zeta for CCSD(T)), on ωB97X-D3(BJ) structures, with a shared spin–orbit shift and, unless the value is vertical, zero-point energy. A member may never have been made. Each ion has the lowest form that any start reached. Other isomers weren't searched for, and may lie lower. Thresholds of attachment aren't checked against measurements."], "members": [{"member": "e⁻ + CHI → CH⁻ + I", "note": "The methods disagree on the spin of CHI: the triplet is lower in PBE0-D3(BJ) and r²SCAN-D4, by up to 0.25 eV. The relaxed CHI is taken as the singlet in every method. In the reference determinant of CCSD(T), CHI is a mixture of spins (⟨S²⟩ is 0.48, against 0.00 for a pure singlet), which makes CCSD(T) less sure.", "ωB97M-V": 1.37, "PBE0-D3(BJ)": 1.42, "r²SCAN-D4": 1.31, "B2GP-PLYP-D3(BJ)": 1.42, "CCSD(T)": 1.44}, {"member": "e⁻ + CHI2 → CHI⁻ + I", "ωB97M-V": 0.71, "PBE0-D3(BJ)": 0.91, "r²SCAN-D4": 0.81, "B2GP-PLYP-D3(BJ)": 0.84, "CCSD(T)": 0.72}, {"member": "e⁻ + CHI3 → CHI2⁻ + I", "ωB97M-V": -0.05, "PBE0-D3(BJ)": 0.07, "r²SCAN-D4": -0.1, "B2GP-PLYP-D3(BJ)": 0.1, "CCSD(T)": -0.07}], "agreement": {"margin": 0.05, "all methods": {"on_each_member's_sign": {"agree": 2, "disagree": 1}, "on_each_pair's_order": {"agree": 3, "disagree": 0}}, "PBE0-D3(BJ) against ωB97M-V": {"on_each_member's_sign": {"agree": 2, "disagree": 0, "too_close_to_tell": 1}, "on_each_pair's_order": {"agree": 3, "disagree": 0}, "mean_difference": 0.123, "mean_absolute_difference_as_percent_of_the_mean_size": 17.4, "mean_absolute_difference_in_changes_between_members_as_percent_of_their_mean_size": 10.6}, "r²SCAN-D4 against ωB97M-V": {"on_each_member's_sign": {"agree": 2, "disagree": 0, "too_close_to_tell": 1}, "on_each_pair's_order": {"agree": 3, "disagree": 0}, "mean_difference": -0.00333, "mean_absolute_difference_as_percent_of_the_mean_size": 9.9, "mean_absolute_difference_in_changes_between_members_as_percent_of_their_mean_size": 11.3}, "B2GP-PLYP-D3(BJ) against ωB97M-V": {"on_each_member's_sign": {"agree": 2, "disagree": 0, "too_close_to_tell": 1}, "on_each_pair's_order": {"agree": 3, "disagree": 0}, "mean_difference": 0.11, "mean_absolute_difference_as_percent_of_the_mean_size": 15.5, "mean_absolute_difference_in_changes_between_members_as_percent_of_their_mean_size": 7.0}, "CCSD(T) against ωB97M-V": {"on_each_member's_sign": {"agree": 2, "disagree": 0, "too_close_to_tell": 1}, "on_each_pair's_order": {"agree": 3, "disagree": 0}, "mean_difference": 0.02, "mean_absolute_difference_as_percent_of_the_mean_size": 4.7, "mean_absolute_difference_in_changes_between_members_as_percent_of_their_mean_size": 6.3}}}]}